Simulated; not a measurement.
{"formula": "CsSrCrO4", "space_group": "P2_1/m", "property": "Bader charges", "method": {"name": "r²SCAN+U (U = 1 eV on Cr), with Bader's analysis of the density", "program": "our DFT code", "known_error": "In our tests on over 100 crystals, our DFT code's and VASP's mean charges of an element differed by 0.01 e in the median, and by about 0.3 e at most, in perchlorates, where our DFT code's match a calculation with all the electrons."}, "notes": ["A Bader charge is not an oxidation state: in a salt it's usually smaller, and in an alloy it also counts how the atoms share the space.", "Our own script averages the atoms' charges, and gives any maximum of the density on a bond between two like atoms of a non-metal or metalloid to those atoms.", "The remaining notes are on the crystal's structure and ground state.", "r²SCAN+U can choose the wrong magnetic order, or give one to a crystal that really has none."], "caution": "The crystal's structure or ground state is in some doubt; see the notes after the results.", "structure": {"cell": {"a": 6.073, "b": 5.907, "c": 7.981, "beta": 106.82}, "sites": [["Cs", "2e", 0.2057, 0.25, 0.4319], ["Sr", "2e", 0.2735, 0.25, 0.9514], ["Cr", "2e", 0.729, 0.25, 0.8327], ["O", "2e", 0.9066, 0.25, 0.7032], ["O", "2e", 0.9069, 0.25, 0.0405], ["O", "4f", 0.4519, 0.5239, 0.1925]], "relaxed_in": "r²SCAN+U (U = 1 eV on Cr)", "starting_structure": "a calculated one from the Alexandria database"}, "values": {"mean_charges_e": {"Cs": 0.88, "Sr": 1.64, "Cr": 2.04, "O": -1.14}, "mean_basin_volumes_Å3": {"Cs": 36.8, "Sr": 17.4, "Cr": 7.6, "O": 18.0}}, "ground_state": {"method": "r²SCAN+U", "program": "our DFT code", "energy_above_hull_meV_per_atom": 54, "magnetic_order": "ferromagnetic", "kind_of_order_is_decided_in_this_method": false}, "notes_on_the_results": {"notes": ["The basins leave out 2% of the cell, where the density is under 0.001 electrons per bohr³.", "The remaining notes are on the crystal's structure and ground state.", "The magnetic order is undecided, since the lowest states are too close to rank with confidence.", "In our tests on oxides of tetravalent or pentavalent Cr, so narrow a gap in r²SCAN with a U was typically a quarter of HSE06's. So it may be several times too narrow, though the only one that we could set against measurement was too wide."]}, "run_times": {"this_property": ["Our DFT code, r²SCAN+U single point with Bader charges (14 atoms, 160 k-points, spin-polarised): 64 s on 16 vCPUs (Intel Xeon)."]}}